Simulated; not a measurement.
{"formula": "Na2Cu2TeO6", "space_group": "C2/m", "property": "lattice thermal conductivity", "of": {"temperature_K": 600}, "method": {"name": "the phonons' Boltzmann equation with three-phonon, four-phonon and isotope scattering but none by spins, and wave-like tunnelling between branches, on forces from r²SCAN", "program": "The DFT code, phono3py 4.13 and FourPhonon 1.3, with our own scripts for the force constants", "known_error": "In our test of r²SCAN near 300 K on 7 crystals with such strongly damped phonons, it was typically a factor of 1.4 from the measured value, and mostly too low. None of those was a metal or a magnet, or held hydrogen."}, "notes": ["The conductivity is a mean over directions, for the perfect lattice as it is at 0 K, whether or not that survives to this temperature.", "The force constants were fitted to the forces in 64 randomly displaced supercells, with Born charges found by perturbation theory with PBEsol+U, on the crystal as relaxed in that, with a U of 7 eV on Cu.", "The strongest bonds set the cubic forces' share, which says little of a loosely held atom.", "The carriers' medians are weighted by the heat that each mode carries, and that of the free path needn't be the product of the other two. These medians follow whichever modes still carry the heat, so more scattering can raise them.", "The carriers' speed along a direction is only its part that way, and the figures that name no direction are of the mean.", "Branches are counted from the lowest at each wavevector.", "The phonons' mesh has 810 wavevectors, and a listed mode's share of the heat is that of all its equivalent wavevectors together. The modes nearest Γ also stand for the longer waves that the mesh misses, so their shares, and those of the lowest frequencies, depend on the mesh. The four-phonon rates are sampled at random, so the lifetime and share of a mode that is scattered mostly that way can be far off.", "Tunnelling between branches is in the conductivity, and is left out of the shares of the heat and of the medians.", "An element's sites are numbered in the order in which the structure lists them.", "The heat capacity and the diffusivity too are the vibrations' alone.", "Wavevectors q are in the reciprocal axes of the conventional cell.", "The values leave out spin–orbit coupling.", "The remaining notes are on the crystal's structure and ground state.", "r²SCAN can choose the wrong magnetic order, or give one to a crystal that really has none."], "caution": "Some of these results are doubtful; see the notes after them.", "values": {"conductivity_W_per_m_K": 3.3, "conductivity_by_axis_W_per_m_K": {"a": 3.0, "b": 5.1, "c": 2.0}, "principal_conductivities_W_per_m_K": [1.6, 3.1, 5.1], "isotopically_pure_conductivity_W_per_m_K": 3.3, "conductivity_in_100_nm_grains_W_per_m_K": 2.7, "conductivity_by_axis_within_one_100_nm_grain_W_per_m_K": {"a": 2.5, "b": 4.3, "c": 1.6}, "frequency_below_which_heat_is_carried_in_100_nm_grains_cm-1": {"50%": 84, "90%": 253}, "percent_of_heat_by_the_lowest_three_branches_in_100_nm_grains": 63, "lattice_thermal_diffusivity_mm2_per_s": 1.0, "isochoric_heat_capacity_MJ_per_m3_K": 3.16, "heat_carriers": {"median_free_path_nm": 13, "median_speed_km_per_s": 3.0, "median_lifetime_ps": 3.2, "percent_of_heat_capacity_that_carries_half_the_heat": 0.96}, "heat_carriers_along_the_best_direction": {"median_speed_km_per_s": 2.9, "median_lifetime_ps": 2.9, "percent_of_heat_capacity_that_carries_half_the_heat": 0.55}, "heat_carriers_along_the_worst_direction": {"median_speed_km_per_s": 1.8, "median_lifetime_ps": 5.0, "percent_of_heat_capacity_that_carries_half_the_heat": 0.34}, "frequency_below_which_heat_is_carried_cm-1": {"50%": 73, "90%": 222}, "percent_of_heat_by_frequency_cm-1": {"0 to 50": 26, "50 to 100": 40, "100 to 150": 17, "150 to 200": 5, "200 to 250": 3, "250 to 300": 2, "300 to 350": 1, "350 to 400": 1, "over 400": 5}, "percent_of_heat_by_branch": {"1": 19, "2": 26, "3": 23, "4": 10, "5": 4, "6": 1, "7 to 33": 17}, "modes_that_carry_the_most_heat": [{"branch": 3, "at": "q = (0, 1/5, 0)", "equivalent_wavevectors": 2, "frequency_cm-1": 59, "speed_km_per_s": 7.5, "lifetime_ps": 12, "percent_of_heat": 3.8}, {"branch": 3, "at": "q = (0, 1/5, 1/9)", "equivalent_wavevectors": 4, "frequency_cm-1": 62, "speed_km_per_s": 6.9, "lifetime_ps": 6.2, "percent_of_heat": 2.6}, {"branch": 1, "at": "q = (1/9, 0, −1/9)", "equivalent_wavevectors": 2, "frequency_cm-1": 23, "speed_km_per_s": 3.1, "lifetime_ps": 50, "percent_of_heat": 2.3}, {"branch": 3, "at": "q = (1/9, 1/5, 0)", "equivalent_wavevectors": 4, "frequency_cm-1": 68, "speed_km_per_s": 6.8, "lifetime_ps": 4.3, "percent_of_heat": 1.7}, {"branch": 2, "at": "q = (0, 1/5, 0)", "equivalent_wavevectors": 2, "frequency_cm-1": 27, "speed_km_per_s": 3.5, "lifetime_ps": 25, "percent_of_heat": 1.7}, {"branch": 3, "at": "q = (1/9, 0, −1/9)", "equivalent_wavevectors": 2, "frequency_cm-1": 34, "speed_km_per_s": 4.5, "lifetime_ps": 17, "percent_of_heat": 1.6}, {"branch": 2, "at": "q = (1/9, 1/5, 0)", "equivalent_wavevectors": 4, "frequency_cm-1": 34, "speed_km_per_s": 3.2, "lifetime_ps": 16, "percent_of_heat": 1.5}, {"branch": 3, "at": "q = (0, 0, 1/9)", "equivalent_wavevectors": 2, "frequency_cm-1": 33, "speed_km_per_s": 4.6, "lifetime_ps": 15, "percent_of_heat": 1.4}], "heat_capacity_weighted_anharmonic_linewidth_percent_of_frequency": 4.3, "cubic_forces_at_classical_thermal_displacements_percent_of_harmonic": 21, "four_phonon_percent_of_heat_carrying_phonons_scattering": 16, "tunnelling_percent_of_conductivity": 14}, "structure": {"cell": {"a": 5.77, "b": 8.647, "c": 5.942, "beta": 114.51}, "sites": [["Na", "4g", 0, 0.1851, 0], ["Cu", "4h", 0, 0.3355, 0.5], ["Te", "2c", 0, 0, 0.5], ["O", "4i", 0.2438, 0, 0.34], ["O", "8j", 0.1895, 0.164, 0.7156]], "relaxed_in": "r²SCAN", "starting_structure": "a measured one from the Crystallography Open Database"}, "ground_state": {"method": "r²SCAN", "program": "dft", "energy_above_hull_meV_per_atom": 0, "magnetic_order": "antiferromagnetic"}, "notes_on_the_results": {"notes": ["The direction of the lowest principal value lies 6° from the normal to a and b.", "The forces are those of the antiferromagnetic state that was calculated, at 0 K. Its spins then have less symmetry than the crystal, so the fit averages the force constants over their domains, and misses the harmonic forces by 0.9%. Heat that the spins carry is left out, and so is their scattering of phonons. That scattering would lower the lattice's part, above all where the spins are disordered. In our test at 300 K, MnF₂, MnO and MnTe, and NiO and Fe₂O₃ with a U, came out at 0.7 to 1.4 times their measured conductivities, but Cr₂O₃ at 3.4 times.", "The conductivity would be 20% higher without four-phonon scattering, and unchanged in the relaxation-time approximation.", "Our own correction for the longest sound waves, which phono3py's mesh samples poorly, gives 11% of the conductivity.", "The grains' walls are taken to scatter every phonon. The conductivity in grains includes 0.47 W/(m K) of tunnelling, which was calculated again with the walls' scattering added to the modes' widths. The values by axis within one grain include tunnelling.", "Tunnelling isn't calculated again for the mean values without four-phonon scattering and with one isotope of each element, but is held at 0.47 W/(m K).", "By the fitted force constants, the lowest optical mode at Γ is 98 cm⁻¹, moving the atoms mostly along c, with 90% of its kinetic energy on Cu; and the lowest mode of the waves that double the cell, at q = (0, 0, 1/2), is 53 cm⁻¹, moving the atoms mostly along b, with 39% of its kinetic energy on Cu, 35% on Te and 25% on O (17% on O2). A mode can be low because its atoms are heavy, so these shares needn't show which atom is held most loosely.", "At 600 K its phonons are strongly damped. Heat then also shifts their frequencies, which is left out, and can change the value by a third or more.", "A separate calculation of its harmonic spectrum, by frozen waves, found no imaginary mode at its own wavevectors.", "The remaining notes are on the crystal's structure and ground state.", "Without a U, the gap in r²SCAN of a compound with moments on an open d shell can be several times too narrow."]}, "run_times": {"this_property": ["Drawing of randomly displaced supercells: 3 s on 4 vCPUs (Intel Xeon).", "r²SCAN single point, 68 runs (spin-polarised): from 19 s (66 atoms, 2×2×2 k-mesh) to 90 s (110 atoms, 12 k-points) on 16 vCPUs (AMD EPYC), summing to 49 min.", "PBEsol+U single point, 4 runs (22 atoms, spin-polarised): from 13 s (24 k-points, light settings) to 29 s (40 k-points) on 4 vCPUs (AMD EPYC), summing to 82 s.", "PBEsol+U single point (22 atoms, 168 k-points, spin-polarised): 22 s on 16 vCPUs (AMD EPYC).", "PBEsol+U search for the lowest filling of the orbitals, 2 runs (22 atoms, 12 k-points, spin-polarised, light settings): 9 to 17 s each on 4 vCPUs (AMD EPYC).", "PBEsol+U relaxation (22 atoms, 40 k-points, spin-polarised, 6 steps): 16 s on 16 vCPUs (AMD EPYC).", "PBEsol+U single point with band energies, 3 runs (22 atoms, 168 k-points, spin-polarised): from 21 s (bands at 15 k-points) to 43 s (bands at 146 k-points) on 16 vCPUs (AMD EPYC), summing to 95 s.", "PBEsol+U DFPT permittivity and Born charges with their ground state (22 atoms, 64 k-points, further k-points of its own for the field's response, spin-polarised): 75 s on 16 vCPUs (AMD EPYC).", "phono3py and FourPhonon, phonon Boltzmann transport with three-phonon scattering and randomly sampled four-phonon processes, after a fit of force constants to given forces (11 atoms, 810 three-phonon q-points): 5.9 min on 16 vCPUs (AMD EPYC).", "Together these used 16 vCPU-hours."]}}